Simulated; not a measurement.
{"formula": "SrZnSbBr", "space_group": "R-3m", "property": "refractive index and optical absorption", "method": {"name": "r²SCAN+rVV10 by independent particles, moved to HSE06's gap, without excitons, local fields, phonons or spin–orbit coupling", "program": "dft", "known_error": "In our tests on 54 crystals with direct gaps over 1.2 eV, it missed the refractive index measured below the gap by 3% on average, while Abbe numbers were about a quarter too high, and absorption near the edge was often only half the measured."}, "notes": ["The remaining notes are on the crystal's structure and ground state.", "The ground state's two gaps alone don't show whether spin–orbit coupling has inverted the bands.", "With spin–orbit coupling a gap in r²SCAN+rVV10 is usually too narrow, unless the bands are inverted, so it needn't be nearer the real one than the gap without."], "caution": "Some of these results are doubtful; see the notes after them.", "values": {"refractive_index_at_long_wavelengths": 2.78, "electronic_permittivity": 7.72, "refractive_index_at_589_nm": 3.03, "refractive_index_at_589_nm_by_polarisation": {"across c": 3.12, "along c": 2.86}, "birefringence_at_long_wavelengths": 0.284, "birefringence_at_589_nm": 0.255, "abbe_number": null, "onset_of_direct_absorption_at_1_per_μm_eV": 1.48, "onset_above_band_gap_eV": 0.79, "onset_of_direct_absorption_at_10_per_μm_eV": 2.52, "direct_absorption_at_589_nm_per_μm": 5.1, "efficiency_of_an_ideal_solar_cell_0.5_μm_thick_by_direct_absorption_percent": 11.6}, "structure": {"cell": {"a": 4.502, "c": 41.203}, "sites": [["Sr", "6c", 0, 0, 0.0936], ["Zn", "6c", 0, 0, 0.3086], ["Sb", "6c", 0, 0, 0.3761], ["Br", "6c", 0, 0, 0.2018]], "relaxed_in": "r²SCAN+rVV10", "starting_structure": "a calculated one from the Alexandria database"}, "ground_state": {"method": "r²SCAN+rVV10", "program": "dft", "energy_above_hull_meV_per_atom": 28, "magnetic_order": "none"}, "notes_on_the_results": {"notes": ["Every transition is moved up by 0.39 eV, which makes the least direct gap 0.69 eV, as in HSE06. That is also its band gap.", "The transition across r²SCAN+rVV10's least direct gap, at Γ, is forbidden or nearly so: its Kane energy 2|p|²/m is under 0.01 eV. The first transition at that point whose mean Kane energy is 1 eV or more lies 0.82 eV higher.", "Direct absorption that is under 1 per μm, but can still matter in a thick piece, begins at the least direct gap of 0.69 eV.", "Some polarisation reaches 1 per μm at 1.47 eV, and at 2.60 eV all of them do, a spread of 1.13 eV. By axis, it is first reached at 1.47 eV across c and 2.60 eV along c.", "Up to 8 eV, the mean ε₂, smoothed by 0.1 eV, has peaks of 2.0 at 1.7 eV, 17 at 3.6 eV and 9.0 at 5.4 eV.", "Light of 589 nm lies above the direct gap, so the index there is the real part of a complex one, which we haven't tested and which can change fast with the wavelength. The mean index rises by 0.3476 from 656 to 486 nm, for an Abbe number of 5.9, which doesn't count, since the crystal absorbs at or near those wavelengths.", "Sunlight (AM1.5G) offers 60.9 mA/cm² above the band gap of 0.69 eV, of which a film 500 nm thick on a mirror, with no reflection at its front, absorbs 31.7. With only the radiative loss of a perfect absorber with that gap, a film's efficiency would be 11.6%. That is as uncertain as the absorption near the edge.", "The shift exceeds the gap that it corrects, so the strength of the absorption near the edge is uncertain. Local fields would lower the index and the absorption most for light polarised perpendicular to its layers. In our tests on four layered semiconductors, that index less the one within the layers was 0.2 to 0.6 too high, so a large birefringence may be half the real one, and a small one many times too small or of the wrong sign. If p, d or f levels of Sb form a band edge, spin–orbit coupling mixes them, which can brighten a weak or forbidden transition, though not one that parity forbids, and can shrink the spread between polarisations.", "Spin–orbit coupling, which is left out, narrows the least direct gap by 0.23 eV, and may move the onsets by as much. The absorption at 589 nm could then be much stronger. A solar cell's efficiency could be far from this one.", "The onsets share the error of HSE06's gap. In our tests on 27 semiconductors to which it gave under 1 eV, HSE06 missed the measured gap by 0.2 eV on average.", "The remaining notes are on the crystal's structure and ground state.", "In r²SCAN+rVV10, a gap as narrow as this crystal's is often half the real one, or less."]}, "run_times": {"this_property": ["HSE06 single point with band energies (8 atoms, 100 k-points, bands at 1 k-point): 17 s on 16 vCPUs (AMD EPYC).", "r²SCAN+rVV10 single point with independent-particle optics (8 atoms, 128 k-points, 97 bands, k·p interpolation between the k-points): 94 s on 4 vCPUs (Intel Xeon).", "r²SCAN+rVV10 single point with independent-particle optics (8 atoms, 128 k-points, 1 k-point for the optics, 21 empty bands): 46 s on 4 vCPUs (Intel Xeon).", "Together these used 14 vCPU-minutes."]}}